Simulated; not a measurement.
{"material": "amorphous Zr₀.₇Lu₀.₃O₁.₈₅ on GaN", "family": "amorphous insulators on GaN and silicon carbide", "design": {"channel": "GaN", "host": "Zr", "guest": "Lu", "share": 0.3, "nitrogen": 0}, "what": "one cell of amorphous Zr₀.₇Lu₀.₃O₁.₈₅", "formula": "Lu10Zr24O63", "method": "Quenched from the melt with the learned potential PET-MAD, which also gave the vibrations, and relaxed with its cell in r²SCAN (our DFT code). The gap with vibrations is from one snapshot, so its difference from the gap at rest is noisy. A gap is at Γ. It passes over one filled level for every 20 anions, and up to as many empty ones that are spread over fewer than ten atoms. The optical permittivity is from r²SCAN in VASP.", "check_against_measurements": {"summary": "Barriers for holes were compared with 18 photoemission values from three groups, mostly of simple oxides on GaN. A change of insulator within one group's values was 0.63 eV off, against 1.03 eV for predicting no change, but among the metal oxides alone it was hardly better than predicting no change. Barriers for electrons failed the same check (1.6 eV off, no better than no change), and oxynitrides, the interface's own dipole and the other properties are unchecked.", "properties": {"barrier for holes": {"bar": "missed, with an error in a change of 0.63 eV, where 0.5 was allowed and predicting no change gives 1.03", "least_change_taken_as_resolved": "0.65 eV"}}, "failed": {"barrier for electrons": "an error in a change of 1.63 eV, against a bar of 0.50 and 1.60 for predicting no change"}}, "known_limit": "Against 12 measured cases on GaN and SiC, ten of this method's conduction edges were within about 0.8 eV, as often high as low. MgO's was about 3 eV too low, and that of an oxide of Al and Ti 1.5 eV too high. So a change in the barrier for electrons between insulators was no better than predicting none.", "caveats": ["By our own rule, a cell is partly crystallised if its cations' strongest Bragg peak is over half a perfect crystal's. Glassy ones have 0.15 to 0.4 of it, and some lie between.", "The hybrid's gaps of these glasses can miss those of real films by about 2 eV either way. Silica's is 9.9 eV against a measured 8.9 (Afanas'ev and Stesmans, 2000), and MgO's barriers on GaN are 2.3 eV for holes and 0.1 for electrons, against a measured 1.2 and 2.8 (Supardan and colleagues, 2019)."], "quench_ps": 13.8, "partly_crystallised": false, "density_g_cm3": 6.427, "optical_permittivity_zz": 4.283, "gap_ev": {"r2scan": 4.08, "hse06": 5.212, "dielectric_dependent_pbe0": 5.82, "dielectric_dependent_pbe0_with_vibrations": 5.376}, "cations": {"Lu": {"anions_around": 6.5, "median_bond_angstrom": 2.222}, "Zr": {"anions_around": 6.417, "median_bond_angstrom": 2.137}}, "largest_force_left_ev_angstrom": 0.049, "structure_from_learned_potential": {"lattice_angstrom": [[10.845, 0.0, 0.0], [0.0, 10.845, 0.0], [0.0, 0.0, 10.845]], "sites_fractional": [["O", 0.9286, 0.1661, 0.343], ["Lu", 0.7651, 0.083, 0.2839], ["Lu", 0.057, 0.1496, 0.2021], ["Lu", 0.8757, 0.8916, 0.0209], ["O", 0.6333, 0.9267, 0.3347], ["O", 0.3242, 0.7733, 0.9374], ["O", 0.2219, 0.4616, 0.4629], ["Zr", 0.1891, 0.4099, 0.2494], ["O", 0.2063, 0.9832, 0.669], ["Zr", 0.3235, 0.1207, 0.7323], ["O", 0.143, 0.0096, 0.3406], ["O", 0.9259, 0.6977, 0.3886], ["Lu", 0.767, 0.8589, 0.7258], ["O", 0.5589, 0.4299, 0.2551], ["O", 0.1869, 0.7268, 0.3749], ["O", 0.9422, 0.7226, 0.1317], ["O", 0.1874, 0.7951, 0.1468], ["Zr", 0.7496, 0.8049, 0.4224], ["O", 0.8029, 0.5329, 0.0674], ["O", 0.3343, 0.52, 0.9296], ["O", 0.9866, 0.4904, 0.5908], ["Lu", 0.1738, 0.927, 0.0012], ["O", 0.1904, 0.2445, 0.3258], ["Zr", 0.469, 0.8733, 0.854], ["O", 0.4156, 0.2166, 0.4425], ["Zr", 0.5174, 0.6396, 0.6299], ["Zr", 0.6865, 0.1275, 0.9766], ["O", 0.0719, 0.8712, 0.5112], ["O", 0.5763, 0.7919, 0.9888], ["Zr", 0.2973, 0.6596, 0.0979], ["O", 0.5238, 0.0222, 0.9733], ["O", 0.0368, 0.508, 0.3031], ["O", 0.6962, 0.6652, 0.5575], ["O", 0.9655, 0.2127, 0.633], ["Zr", 0.3178, 0.1019, 0.3195], ["Zr", 0.8687, 0.5816, 0.2453], ["O", 0.4457, 0.737, 0.1937], ["O", 0.6655, 0.1797, 0.4233], ["O", 0.3833, 0.9709, 0.4316], ["Zr", 0.8164, 0.5489, 0.6541], ["O", 0.7998, 0.2294, 0.8729], ["O", 0.4633, 0.2795, 0.691], ["O", 0.1173, 0.4906, 0.8187], ["Zr", 0.9284, 0.1236, 0.7996], ["Zr", 0.3706, 0.3631, 0.5475], ["Zr", 0.475, 0.4065, 0.8477], ["Zr", 0.0512, 0.8489, 0.697], ["O", 0.3787, 0.7603, 0.7048], ["O", 0.6877, 0.6658, 0.2969], ["Zr", 0.0746, 0.35, 0.6835], ["O", 0.5997, 0.7615, 0.7633], ["O", 0.5153, 0.4765, 0.4848], ["O", 0.4733, 0.0131, 0.7004], ["O", 0.4623, 0.0885, 0.1983], ["O", 0.8619, 0.5196, 0.8305], ["Zr", 0.0912, 0.5985, 0.4695], ["Zr", 0.2545, 0.6391, 0.7962], ["O", 0.1357, 0.547, 0.0603], ["O", 0.9188, 0.9839, 0.6628], ["O", 0.3303, 0.5377, 0.2402], ["O", 0.225, 0.2597, 0.6289], ["O", 0.7385, 0.2216, 0.1323], ["O", 0.3081, 0.3233, 0.1058], ["Lu", 0.2808, 0.832, 0.523], ["Zr", 0.9733, 0.6118, 0.9479], ["Zr", 0.4958, 0.6058, 0.317], ["O", 0.6112, 0.5183, 0.7561], ["O", 0.3213, 0.2677, 0.8758], ["O", 0.3124, 0.0276, 0.8955], ["O", 0.0705, 0.3239, 0.1119], ["O", 0.0134, 0.967, 0.1356], ["O", 0.5648, 0.4968, 0.9967], ["O", 0.1646, 0.687, 0.6316], ["O", 0.069, 0.253, 0.8498], ["O", 0.7315, 0.9847, 0.1104], ["O", 0.2371, 0.0801, 0.1212], ["Zr", 0.0542, 0.8416, 0.2935], ["Lu", 0.001, 0.0608, 0.4908], ["Lu", 0.674, 0.6348, 0.9183], ["Zr", 0.6714, 0.3959, 0.1142], ["O", 0.7567, 0.4045, 0.5612], ["O", 0.0961, 0.7368, 0.8658], ["O", 0.9058, 0.7315, 0.6636], ["O", 0.022, 0.9724, 0.8804], ["O", 0.4464, 0.7079, 0.467], ["O", 0.3727, 0.5124, 0.6931], ["Zr", 0.3856, 0.1588, 0.0322], ["Lu", 0.55, 0.0419, 0.5074], ["O", 0.7867, 0.4171, 0.2848], ["Lu", 0.5504, 0.9047, 0.1535], ["O", 0.8418, 0.744, 0.9028], ["Zr", 0.6645, 0.3621, 0.4169], ["Zr", 0.1803, 0.3728, 0.9668], ["O", 0.6913, 0.9181, 0.5606], ["O", 0.8833, 0.9295, 0.3628], ["O", 0.5507, 0.268, 0.9761], ["O", 0.7784, 0.9963, 0.8688]]}, "structure_after_r2scan": {"lattice_angstrom": [[11.008, 0.166, -0.025], [0.166, 10.716, -0.168], [-0.025, -0.168, 10.841]], "sites_fractional": [["O", 0.9214, 0.1709, 0.3472], ["Lu", 0.7638, 0.0795, 0.287], ["Lu", 0.053, 0.1577, 0.2084], ["Lu", 0.88, 0.8927, 0.0208], ["O", 0.6318, 0.9282, 0.3368], ["O", 0.3201, 0.7744, 0.938], ["O", 0.2293, 0.4673, 0.4553], ["Zr", 0.1971, 0.4132, 0.2528], ["O", 0.2042, 0.9818, 0.6698], ["Zr", 0.3201, 0.1199, 0.732], ["O", 0.1368, 0.0119, 0.3435], ["O", 0.924, 0.6948, 0.3914], ["Lu", 0.766, 0.8611, 0.7258], ["O", 0.5671, 0.4334, 0.2521], ["O", 0.186, 0.7266, 0.372], ["O", 0.9447, 0.7275, 0.1344], ["O", 0.187, 0.7999, 0.1473], ["Zr", 0.7506, 0.8037, 0.4232], ["O", 0.8116, 0.5315, 0.0603], ["O", 0.336, 0.5209, 0.9322], ["O", 0.9954, 0.4898, 0.584], ["Lu", 0.1734, 0.9295, 0.0001], ["O", 0.1892, 0.2469, 0.3268], ["Zr", 0.4646, 0.8694, 0.8535], ["O", 0.4092, 0.2096, 0.4418], ["Zr", 0.5204, 0.6345, 0.6304], ["Zr", 0.6822, 0.1242, 0.9821], ["O", 0.0692, 0.8699, 0.5114], ["O", 0.5679, 0.7831, 0.9861], ["Zr", 0.2981, 0.6595, 0.098], ["O", 0.5248, 0.0182, 0.9735], ["O", 0.041, 0.5089, 0.3011], ["O", 0.6964, 0.6628, 0.5542], ["O", 0.9605, 0.2156, 0.6405], ["Zr", 0.3114, 0.0963, 0.3183], ["Zr", 0.8746, 0.5815, 0.2406], ["O", 0.4454, 0.7379, 0.1933], ["O", 0.6601, 0.1819, 0.4248], ["O", 0.379, 0.9661, 0.4302], ["Zr", 0.8276, 0.5514, 0.6434], ["O", 0.8013, 0.2346, 0.8977], ["O", 0.4596, 0.2749, 0.6909], ["O", 0.1194, 0.4915, 0.8214], ["Zr", 0.926, 0.1303, 0.8068], ["Zr", 0.37, 0.3627, 0.5473], ["Zr", 0.474, 0.4032, 0.8491], ["Zr", 0.0505, 0.8527, 0.6968], ["O", 0.3794, 0.7564, 0.7073], ["O", 0.6896, 0.6694, 0.2927], ["Zr", 0.0719, 0.3503, 0.6874], ["O", 0.6025, 0.7635, 0.7592], ["O", 0.5177, 0.4693, 0.4855], ["O", 0.4665, 0.0087, 0.6972], ["O", 0.4565, 0.0814, 0.1986], ["O", 0.8706, 0.5152, 0.8173], ["Zr", 0.0915, 0.6043, 0.4683], ["Zr", 0.2561, 0.6389, 0.7961], ["O", 0.1377, 0.5507, 0.0605], ["O", 0.915, 0.9876, 0.6658], ["O", 0.3355, 0.5405, 0.2391], ["O", 0.2232, 0.2641, 0.6286], ["O", 0.7271, 0.2168, 0.1427], ["O", 0.3076, 0.3235, 0.1086], ["Lu", 0.2817, 0.8315, 0.5247], ["Zr", 0.9773, 0.6102, 0.941], ["Zr", 0.4969, 0.6078, 0.3144], ["O", 0.6035, 0.5139, 0.758], ["O", 0.3206, 0.2655, 0.8774], ["O", 0.3132, 0.0249, 0.8955], ["O", 0.0738, 0.3266, 0.1123], ["O", 0.0117, 0.974, 0.1354], ["O", 0.5719, 0.4948, 0.9962], ["O", 0.1665, 0.6886, 0.6329], ["O", 0.0689, 0.2539, 0.8527], ["O", 0.7298, 0.9773, 0.1105], ["O", 0.2353, 0.0817, 0.1225], ["Zr", 0.0538, 0.8425, 0.2904], ["Lu", 0.9932, 0.0623, 0.4934], ["Lu", 0.6762, 0.6301, 0.9139], ["Zr", 0.6815, 0.3975, 0.111], ["O", 0.7663, 0.4044, 0.5545], ["O", 0.0932, 0.7388, 0.8667], ["O", 0.9077, 0.7344, 0.6587], ["O", 0.0224, 0.9769, 0.8794], ["O", 0.4466, 0.7058, 0.4699], ["O", 0.3712, 0.5109, 0.6923], ["Zr", 0.3843, 0.1554, 0.0337], ["Lu", 0.5448, 0.0428, 0.5037], ["O", 0.7918, 0.4217, 0.279], ["Lu", 0.5522, 0.9002, 0.1537], ["O", 0.8404, 0.7412, 0.9013], ["Zr", 0.6709, 0.3637, 0.4116], ["Zr", 0.1801, 0.3721, 0.9702], ["O", 0.6911, 0.9218, 0.5617], ["O", 0.8816, 0.9287, 0.3641], ["O", 0.5457, 0.2636, 0.9748], ["O", 0.7805, 0.9993, 0.8702]]}, "run_times": ["r²SCAN and HSE06 on the channel's crystal in our DFT code (4 atoms): 11 s on 16 vCPUs (Intel Xeon).", "melt, quench and vibrations of the glass with PET-MAD, 6 runs (97 atoms): 1,936 to 2,027 s each on 4 vCPUs (AMD EPYC).", "r²SCAN relaxation of the glass in our DFT code, 6 runs (97 atoms): 131 to 505 s each on 16 vCPUs (AMD EPYC, Intel Xeon).", "levels of the glass in our DFT code, once with HSE06 and twice with dielectric-dependent PBE0, 6 runs (97 atoms): 249 to 552 s each on 16 vCPUs (AMD EPYC, Intel Xeon).", "melt and quench of the insulator on the channel with PET-MAD, 10 runs (291 atoms): 719 to 1,577 s each on 16 vCPUs (AMD EPYC, Intel Xeon).", "r²SCAN relaxation of the stack in our DFT code, 10 runs (381 atoms): 461 to 874 s each on 16 vCPUs (AMD EPYC, Intel Xeon)."]}